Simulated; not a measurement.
{"fragment": "SiH2Cl2", "formula": "SiH2Cl2", "covered_by": "Cl*, 14 in the cell, or 10.3 a nm²", "face": "C54-TiSi₂(111)", "about": "Part of a network of reactions for the thermal atomic layer deposition of TiSi2 on itself. The slab was cut from the crystal at rev-vdW-DF2's lattice (a = 4.805, b = 8.267, c = 8.541 Å), and is 6.9 Å thick, with its lowest 42% of atoms held and Si outermost. In rev-vdW-DF2 it had the lowest surface energy of 26 endings of 9 low-index faces that aren't polar, each in its smallest cell, at chemical potentials midway between those of the film's equilibria with its two neighbouring solids. In rev-vdW-DF2's tests of this slab with Cl, CO and an adatom, a finer k-mesh than the energies' moved an energy of adsorption by up to 0.01 eV (1.1%), a wider cell (where the site was the same) by 0.006 eV (0.5%), and more held layers by 0.04 eV (3.5%), where the percentages are of those energies' mean size. The film is taken to be this form of the crystal, though it may grow in another, or be amorphous.", "method": "Plane-wave PAW DFT in our DFT code. rev-vdW-DF2 made the structures and vibrations, from starts that learned potentials proposed, and r²SCAN+rVV10, optB88-vdW and RPBE are single points on those structures. optB88-vdW is close kin to rev-vdW-DF2, so their agreement shows little. RPBE has no dispersion, so it binds large fragments too weakly, to the slab and to each other. A star marks what is adsorbed. Energies are electronic, with no zero-point energy unless they say so. PET-MAD ran with D3 dispersion. The slab is Ti24Si48, with its lowest 30 atoms held, in a cell of 1.36 nm² by 27.5 Å, with a dipole correction. Its k-mesh is 2×2 shifted for structures and 3×3 for energies, which are extrapolated from a Gaussian smearing of 0.2 eV. Each energy had a search for lower electronic states. rev-vdW-DF2's also tested for a magnet, and the other methods have spin only where it found one. In a bond or a structure the slab's atoms are marked (s) and the layer's (l), and z is from the slab's highest atom under the layer alone. Atoms count as bonded within 1.22 times the sum of their covalent radii plus 0.1 Å, and hollows of different stacking aren't told apart. Wavenumbers are with the slab held still, so by the reduced mass the stretch of a bond to one of its atoms is too low, by up to about half where that atom is much the lighter. The layer is held still too, so the stretch of a heavy atom's bond to one of its light atoms can be several times too low. The layer's copies are spectators, and whatever the equation names is added to them. Every structure has that same count, which stay whole on the slab but are arranged anew, and its energy is taken against the layer alone, as its own search arranged it, which needn't be the lowest way. What is added can squeeze the spectators into the rest of a small cell, which can cost more than on a wide face at this coverage. Only a metal atom that is added, bare or in a complex, may bond to spectators, and not if one of its ligands is their like. Any other bond to one counts as another species, and so as another step. Whether such a layer would form, or last at a process's temperature, isn't tested here.", "the_layer_alone_in_rev-vdW-DF2": {"copies_by_their_bonds": {"Cl to 1 Si and 1 Ti": 6, "Cl to 1 Si": 6, "Cl to 1 Si and 2 Ti": 2}, "it_rebuilds_the_face": "It moves atoms of the slab by up to about 1.6 Å."}, "known_errors": ["Against 9 binding energies of H, O and small molecules on Ru, Rh and Ir, derived from measurements, the mean absolute error was 0.33 eV (29% of the mean size) in rev-vdW-DF2, 0.49 (43%) in r²SCAN+rVV10, 0.33 (29%) in optB88-vdW and 0.29 (25%) in RPBE. In rev-vdW-DF2, all of them were too strong. RPBE's error is mostly that of NH₃ and two alkanes, which it binds too weakly or not at all. In rev-vdW-DF2, 7 differences between them of over 0.2 eV (0.61 on average) were 25% off, and 100% had the right sign. So rev-vdW-DF2 missed our pass mark (0.2 eV and 25%, with differences under 50% off and 85% right in sign). Trends between faces are barely tested. No measured case had a halogen, a precursor or a large ligand, or was on Mo or a compound.", "That check is of clean faces. Among spectators only two values were checked, water's binding among O on Ru and CO's barrier to burning among O on Rh (with 0.44 of a layer, against the measured 0.5), and the mean absolute error was 0.18 eV (20% of the mean size) in rev-vdW-DF2, 0.33 (37%) in r²SCAN+rVV10, 0.18 (21%) in optB88-vdW and 0.27 (30%) in RPBE. These are too few for a pass.", "A lower arrangement may exist. A fragment that is no step's reactant has seldom had such a start.", "Of 161 random states and tops on covered faces, a search twice as long from another seed found one lower by over 0.1 eV for 29 (18%), by 1.12 eV at most, and only a higher one for 25. It found one for 1 of the 2 that had none.", "In 14 random cases with no spin in the narrower cells, VASP's r²SCAN+rVV10 gave the saddles' heights over their two ends within 0.008 eV of this program's on average (1.0% of their mean size), and 0.04 eV at worst."], "search": "The learned potential PET-MAD relaxed 56 starts, and then 32 changes to the lowest. The starts brought the free molecule down onto the layer or into a hole in it, or took its poses from the clean face, so a lower form may lie behind a barrier. Some were set aside, as one of the slab's atoms left its site (6 starts); a spectator rose out of contact with the slab (1 start); it broke up (1 start). Another learned potential relaxed the lowest again. DFT relaxed 5 of the proposed structures.", "reaction": "SiH2Cl2(g) → SiH2Cl2*", "its_energy_eV": {"covered": {"rev-vdW-DF2": -0.28, "r²SCAN+rVV10": -0.29, "optB88-vdW": -0.39, "RPBE": 0.17, "range": "0.56 eV, 198% of their mean size (0.11 eV without RPBE)", "signs": "differ, but only by RPBE's"}, "clean": {"rev-vdW-DF2": -0.46, "r²SCAN+rVV10": -0.47, "optB88-vdW": -0.42, "RPBE": 0.35}}, "rise_from_the_clean_face_eV": {"rev-vdW-DF2": 0.18, "r²SCAN+rVV10": 0.18, "optB88-vdW": 0.03, "RPBE": -0.18, "range": "0.36 eV, 253% of their mean size (0.15 eV without RPBE)", "signs": "differ, but only by RPBE's"}, "in_rev-vdW-DF2": {"bonded": "it lies clear of the slab", "bonded_on_the_clean_face": "Si to 2 Si and 1 Ti; H to 1 Si and 1 Ti", "bonds_to_the_slab_Å": "none, and the nearest contact is 4.43 Å", "own_bonds_Å": {"Cl1–Si2": 2.05, "Si2–H3": 1.48, "Si2–H4": 1.48, "Si2–Cl5": 2.06}, "bader_charge_e": 0.0, "bader_charges_e": {"Cl1": -0.74, "Si2": 2.75, "H3": -0.63, "H4": -0.63, "Cl5": -0.74}, "work_function_eV": {"the_layer_alone": 5.42, "with_it": 5.37}, "wavenumbers_cm-1": "15 22 34 38 39 69 179 499 554 576 685 840 923 2200 2217", "to_the_nearest_spectators_Å": ["Cl5–Cl(l) 3.49", "Cl5–Cl(l) 3.83", "Si2–Cl(l) 3.88"], "structure_Å": "Cl1 0.00 0.00 5.29; Si2 1.50 1.21 4.57; H3 2.26 1.75 5.71; H4 0.89 2.26 3.72; Cl5 2.79 0.10 3.41; Cl(l) 4.41 -1.86 1.01; Cl(l) 3.97 3.35 1.78; Cl(l) -0.50 -0.32 1.61"}, "notes": ["SiH2Cl2* is bound differently on the clean face (Si to 2 Si and 1 Ti; H to 1 Si and 1 Ti), so the two faces' values are of unlike states."], "doubts": ["Some of these results are doubtful; see the notes after them."], "notes_on_the_results": {"doubts": ["SiH2Cl2*, with the layer, moves an atom of the slab by about 2.02 Å, so it doesn't simply lie on the face as that was cut.", "In rev-vdW-DF2 1 of 5 starts of SiH2Cl2* didn't stay as they were. The lowest of those moved an atom of the surface by 2.4 Å, 0.33 eV below the given state, which may be short-lived.", "In rev-vdW-DF2 2 of 5 starts of SiH2Cl2* on the clean face didn't stay as they were. The lowest of those became SiHCl2* + H*, 0.19 eV below the given state, which may be short-lived."]}, "run_times": ["a search for a fragment's layers with the learned potential PET-MAD (96 atoms): 2,036 s on 16 vCPUs (AMD EPYC).", "anneals by molecular dynamics, and relaxations with a learned potential, and not DFT (86 atoms): 77 s on one shared H100.", "relaxations with a learned potential, and not DFT, 2 runs (86 to 91 atoms): 2 s each on one shared H100.", "rev-vdW-DF2 relaxation of a slab in our DFT code, 10 runs (86 to 91 atoms): 73 to 437 s each on 16 vCPUs (AMD EPYC, Intel Xeon).", "rev-vdW-DF2 single point on a slab in our DFT code, with a search for lower electronic states, 6 runs (86 to 91 atoms): 29 to 622 s each on 16 vCPUs (AMD EPYC, Intel Xeon).", "a search for a fragment's poses with the learned potential PET-MAD (77 atoms): 497 s on 16 vCPUs (AMD EPYC).", "a search for a fragment's poses among spectators with the learned potential PET-MAD (91 atoms): 447 s on 16 vCPUs (Intel Xeon).", "r²SCAN+rVV10 single point on a slab in our DFT code, with a search for lower electronic states, 3 runs (86 to 91 atoms): 132 to 480 s each on 16 vCPUs (AMD EPYC, Intel Xeon).", "optB88-vdW single point on a slab in our DFT code, with a search for lower electronic states, 3 runs (86 to 91 atoms): 48 to 82 s each on 16 vCPUs (AMD EPYC, Intel Xeon).", "RPBE single point on a slab in our DFT code, with a search for lower electronic states, 3 runs (86 to 91 atoms): 45 to 72 s each on 16 vCPUs (AMD EPYC, Intel Xeon).", "rev-vdW-DF2 force constants of an adsorbate by finite differences in our DFT code (91 atoms): 440 s on 16 vCPUs (AMD EPYC)."]}